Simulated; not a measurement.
{"formula": "Ni2TiSn", "space_group": "Fm-3m", "property": "relaxed structure and ground state", "method": {"name": "PBE", "program": "dft", "in_general": "The crystal is relaxed with density functional theory in a plane-wave PAW code, using PBE, a GGA functional, with spin. DFT starts from a learned potential's guess (PET-MAD or PET-OMat) where that lies near the starting structure, and from the starting structure too where the guess goes far. A few collinear magnetic orders are tried wherever a moment survives, and the relaxation keeps the starting symmetry unless such an order lowers it. All this is at 0 K, for perfectly ordered crystals, without zero-point energy, spin–orbit coupling, a Hubbard U or long-range dispersion forces."}, "values": {"volume_Å3_per_atom": 14.36, "density_g_per_cm3": 8.21, "formation_energy_eV_per_atom": -0.429, "band_gap_eV": 0.0, "magnetic_order": "none"}, "structure": {"cell": {"a": 6.124}, "sites": [["Ni", "8c", 0.25, 0.25, 0.25], ["Ti", "4a", 0, 0, 0], ["Sn", "4b", 0.5, 0.5, 0.5]], "relaxed_in": "PBE", "starting_structure": "a measured one from the Crystallography Open Database", "before_relaxation": {"space_group": "Fm-3m", "cell": {"a": 6.089}, "sites": [["Ni", "8c", 0.25, 0.25, 0.25], ["Ti", "4a", 0, 0, 0], ["Sn", "4b", 0.5, 0.5, 0.5]]}}, "measured": ["Measured at an unlisted temperature: a = 6.089 Å (Jeitschko, Metallurgical Transactions 1, 3159, 1970; COD 1538588). The relaxed volume is 1.7% larger."], "notes_on_the_results": {"notes": ["Relaxed Ni₂TiSn: space group Fm-3m, 4 atoms in the primitive cell, 14.36 Å³ per atom, 8.21 g/cm³", "Neighbours: Ni has 4 Sn at 2.65 Å, 4 Ti at 2.65 Å and 6 Ni at 3.06 Å. Ti has 8 Ni at 2.65 Å and 6 Sn at 3.06 Å. Sn has 8 Ni at 2.65 Å and 6 Ti at 3.06 Å.", "Formation energy: −0.429 eV per atom, from ferromagnetic fcc Ni (space group Fm-3m), hcp Ti (space group P6_3/mmc) and grey Sn (space group Fd-3m).", "Magnetism: no moments. No lower state came from starting with parallel or opposed spins.", "Band gap (PBE): none, so it is a metal. The density of states at the Fermi level, averaged over about 0.1 eV, is 0.65 per eV per atom."]}, "run_times": {"this_calculation": ["PBE single point, 7 runs: from 3 s (4 atoms, 8×8×8 k-mesh, light settings) to 9 s (8 atoms, 256 k-points, spin-polarised, light settings) on 4 vCPUs, summing to 35 s.", "PBE relaxation, 2 runs (4 atoms): 5 s (9×9×9 k-mesh, 5 steps) and 7 s (15×15×15 k-mesh, 4 steps) on 4 vCPUs.", "PBE single point with band energies (4 atoms, 9×9×9 k-mesh, bands at 132 k-points): 5 s on 4 vCPUs (AMD EPYC).", "Together these used 3.5 vCPU-minutes."]}}